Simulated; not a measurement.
{"formula": "Sc11Nb3O24", "space_group": "P1", "property": "quasiparticle band gap", "method": {"name": "G₀W₀ from r²SCAN, without phonons or spin–orbit coupling, but for the values that name the coupling", "program": "dft", "known_error": "In our tests on 47 oxides of early transition metals, G₀W₀ from r²SCAN was nearly always too wide: by 0.3 eV on average against ten band gaps, and by 1.2 against 37 edges of absorption. With Ti, V or Cr that is probably partly because our basis is incomplete."}, "notes": ["For the gap with spin–orbit coupling, each band edge is moved as the coupling moves it in r²SCAN.", "Excitons absorb light below this gap: by some tens of meV in a covalent semiconductor, by up to several tenths of an eV in an oxide, and by 1 to 4 eV where molecular ions or separate groups, such as NO₂⁻ or VO₄³⁻, hold them.", "The DFT code gives the quasiparticle levels, and our own scripts extrapolate them in plane waves and k-points and interpolate them onto a denser mesh of k-points.", "Coordinates of k are in the reciprocal axes of the conventional cell."], "values": {"band_gap_eV": 5.18, "gap_type": "indirect, but nearly direct", "valence_top_at": "Γ", "conduction_bottom_at": "zone-boundary point k = (0.5, 0, 0.5)", "least_direct_gap_eV": 5.23, "least_direct_gap_at": "Γ", "numerical_error_eV": 0.07, "quasiparticle_weight_at_valence_top": 0.76, "quasiparticle_weight_at_conduction_bottom": 0.78, "gap_between_the_same_states_in_r²SCAN_eV": 3.73, "gap_between_the_same_states_with_bare_exchange_eV": 14.5, "band_gap_with_spin_orbit_eV": 5.18, "least_direct_gap_with_spin_orbit_eV": 5.22}, "structure": {"cell": {"a": 7.866, "b": 7.887, "c": 7.921, "alpha": 71.33, "beta": 72.25, "gamma": 72.31}, "sites": [["Sc", "1a", 0, 0, 0], ["Sc", "1a", 0.02, 0.7955, 0.6767], ["Sc", "1a", 0.1776, 0.3567, 0.8835], ["Sc", "1a", 0.2123, 0.1602, 0.5556], ["Sc", "1a", 0.3159, 0.971, 0.2177], ["Sc", "1a", 0.4994, 0.4954, 0.4864], ["Sc", "1a", 0.5347, 0.2833, 0.176], ["Sc", "1a", 0.6789, 0.8613, 0.3817], ["Sc", "1a", 0.7099, 0.6495, 0.0634], ["Sc", "1a", 0.8231, 0.4649, 0.7112], ["Sc", "1a", 0.8914, 0.1789, 0.3511], ["Nb", "1a", 0.0995, 0.5815, 0.2858], ["Nb", "1a", 0.3928, 0.6759, 0.8419], ["Nb", "1a", 0.6062, 0.0791, 0.7762], ["O", "1a", 0.0194, 0.2416, 0.7842], ["O", "1a", 0.0208, 0.3498, 0.4033], ["O", "1a", 0.0982, 0.1642, 0.1095], ["O", "1a", 0.1123, 0.9897, 0.4583], ["O", "1a", 0.1904, 0.8041, 0.1544], ["O", "1a", 0.2032, 0.8935, 0.7818], ["O", "1a", 0.2502, 0.5063, 0.0333], ["O", "1a", 0.2794, 0.5882, 0.6887], ["O", "1a", 0.3298, 0.4332, 0.3643], ["O", "1a", 0.3787, 0.2137, 0.6912], ["O", "1a", 0.4371, 0.0641, 0.3713], ["O", "1a", 0.4749, 0.1511, 0.0073], ["O", "1a", 0.52, 0.7443, 0.285], ["O", "1a", 0.5157, 0.8382, 0.8952], ["O", "1a", 0.588, 0.6626, 0.6169], ["O", "1a", 0.6056, 0.4887, 0.9466], ["O", "1a", 0.6918, 0.3027, 0.6441], ["O", "1a", 0.6911, 0.4024, 0.2686], ["O", "1a", 0.742, 0.9841, 0.5552], ["O", "1a", 0.7774, 0.0793, 0.1919], ["O", "1a", 0.8303, 0.9384, 0.8685], ["O", "1a", 0.8809, 0.7072, 0.1903], ["O", "1a", 0.9333, 0.5636, 0.8676], ["O", "1a", 0.9698, 0.6586, 0.5079]], "relaxed_in": "r²SCAN", "starting_structure": "a calculated one from the Materials Project"}, "ground_state": {"method": "r²SCAN", "program": "dft", "energy_above_hull_meV_per_atom": 8, "band_gap_eV": 3.73, "magnetic_order": "none"}, "notes_on_the_results": {"notes": ["Other k-points, in another valley or along a flat band, lie so near an edge in energy that whether the gap is direct is too close to tell. Taken at face value, the valence band is 0.03 eV lower at a point near k = (0, 0.3, 0) than at Γ, and the conduction band is 0.05 eV higher at Γ than at the zone-boundary point k = (0.5, 0, 0.5).", "On 16 k-points, with the screening and the empty bands cut off at 100 eV, G₀W₀'s gap is an unconverged 4.97 eV. Extrapolating the mesh, from 8 and 16 points, changes that by 0.00 eV. Extrapolating the basis, by runs with harder PAW files and cutoffs of up to 260 eV on a coarser mesh, and by a remainder that is fitted to higher cutoffs in small cells, changes it by +0.22 eV. The numerical error is about ±0.07 eV, mostly from the basis.", "Spin–orbit coupling changes r²SCAN's gap by under 0.02 eV."]}, "run_times": {"this_property": ["G₀W₀@r²SCAN quasiparticle energies with their ground state, 2 runs (38 atoms): 55 s (2×2×2 k-mesh, 1,132 bands, 100 eV screening cutoff) and 1.7 min (1 k-point, 4,261 bands, 260 eV screening cutoff) on 16 vCPUs.", "G₀W₀@r²SCAN quasiparticle energies with their ground state (38 atoms, 16 k-points, 1,132 bands, 100 eV screening cutoff): 5.0 min on 60 vCPUs (Intel Xeon).", "G₀W₀@r²SCAN quasiparticle energies with their ground state, 3 runs (38 atoms, 1 k-point): from 24 s (1,132 bands, 100 eV screening cutoff) to 98 s (2,229 bands, 165 eV screening cutoff) on 4 vCPUs (AMD EPYC), summing to 2.8 min.", "r²SCAN single point with band energies (38 atoms, 3×3×3 k-mesh, bands at 4 k-points): 78 s on 4 vCPUs (Intel Xeon Platinum 8488C).", "r²SCAN+SOC single point with band energies (38 atoms, 3×3×3 k-mesh, with a search for the band edges over many further k-points): 75 s on 16 vCPUs (AMD EPYC).", "Together these used 6.2 vCPU-hours."]}}